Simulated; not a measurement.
{"defect": "interstitial Na", "place": "1.5 Å into the amorphous InGa₃Zn₂O₈ from interface 2, amorphous InGa₃Zn₂O₈ over amorphous Al₂O₃", "stack": "amorphous Al₂O₃ on amorphous InGa₃Zn₂O₈", "series": ["an interstitial at one place by the interface (at atom O214) in a stack of amorphous Al₂O₃ on amorphous InGa₃Zn₂O₈, by its element"], "model": "The clean cell has 270 atoms and is 11.0 × 11.0 Å in the plane. It repeats 14 Å of amorphous InGa₃Zn₂O₈ and 11 Å of amorphous Al₂O₃, with no vacuum. The periodic stack has 14 Å of amorphous InGa₃Zn₂O₈ and 11 Å of amorphous Al₂O₃, with two abrupt interfaces and no hydrogen. Both glasses were melted and quenched together, with walls to keep their cations from mixing, on the learned potential NEP89, and then annealed on the learned potential PET-MAD, while a restraint kept the layers from polarising along the normal. This one was chosen from 8 that r²SCAN relaxed, by their energies, gaps, built-in fields and odd coordinations. It was quenched as InGaZnO₄, and Ga then replaced half of the In, evenly in depth and on the sites with fewer neighbours. r²SCAN aged it by keeping whichever of 1022 local disturbances lowered it, and relaxed its atoms and its period at a fixed area. The glass rearranged on that replacement, with atoms moving by up to 2.2 Å, so a site may have other neighbours than in the InGaZnO₄ stack. It is one model of many possible local structures.", "method": "Plane-wave PAW DFT in our DFT code, with waves that fade out about a cutoff of 510 eV and end at 561, the one k-point (¼, ¼, ¼) and 0.01 eV of Gaussian smearing. The meta-GGA r²SCAN and the screened hybrid HSE06 each relaxed all the atoms, at a fixed lattice. The learned potential PET-MAD, which knows no charge, relaxed 116 starts near this site and proposed 30 forms. Rough neutral single points, and then the relaxed states' orbitals, suggested which charges could be stable with the Fermi level between about 0.0 and 4.5 eV on HSE06's scale below. No charge past ±4 was tried, nor past ±2 in a cell that differs from the clean one only by an O atom or an added H. r²SCAN relaxed the likeliest forms, and some that were built by rule, with the charge +1 or 0. In each charge that it held, it also relaxed any new form among the lowest two that another learned potential found from those forms and 32 or more distortions. That search had two rounds, whose starts and forms are counted together, repeats included. The second had more and other distortions, and handed up to twice as many forms to r²SCAN. HSE06 relaxed the lowest of them and further starts, with the charge +1 or 0. Each charge's lowest state was then solved again, in every functional, with a free spin and a search for lower electronic states. A charge counts only if it stays at the defect. Its periodic images are removed by this study's own solution of Komsa and Pasquarello's model, with a Gaussian charge and a fitted dipole between layers of calculated permittivity, lined up at the far atoms. As a check, HSE06 relaxed each state again in a cell of twice the area, without that search. A layer's band edges are calculated apart, in the same functional on a k-mesh, and lined up by the potential at its inner atoms. They are the bulk material's, and lack a thin layer's confinement, though a monolayer's are those of the lone sheet. A crystal's have r²SCAN's shift from spin–orbit coupling, which nothing else has, and a glass's lie in the tails of its bands. No energy has vibrations or temperature.", "known_errors": "Against 10 measured levels of dangling bonds at Si and SiC under SiO₂, HSE06 was 0.58 eV off on average (28% of the gap). That failed our check, as it did no better between like cases than predicting no change. On Si its +1/0 levels were on average 0.31 eV too low (28%), and its 0/−1 levels 0.13 eV too high (12%). On SiC those of a C adatom over a second-layer C, which may not be the measured centre, were 2.01 eV too high (62%). Against 46 measured levels of main-group defects in bulk crystals, placed in the middle of such stacks' channels, HSE06 gave a value for 43, and was 0.13 eV off on average (7% of the gap). That missed our marks, but beat predicting no change between like cases. Against 24 measured levels of transition metals placed likewise, HSE06 was 0.18 eV off on average (13% of the gap). That passed our check. Against 9 measured levels in insulators, which are less surely assigned, HSE06 gave a value for 7, and was 0.54 eV off on average (8% of the insulator's calculated gap), mostly too low. That missed our marks, but beat predicting no change between like cases. Against 36 measured valence offsets at insulators, HSE06 was 0.73 eV off on average (36% of their size), mostly too low. That missed our marks, but beat predicting no change between like cases. HSE06's isotropic hyperfine couplings were a median of 22% from 9 measured ones. That missed our marks, but beat predicting no change between like cases. A 4×4 k-mesh moved r²SCAN's formation energies of seven defects by up to 0.03 eV (about 1%) in a stack on Si that is 12 Å wide, and a Si vacancy's by 0.18 eV (about 5%) in one of 11 Å. The search for forms had one round unless the method says two, and it can miss a lower one, above all in a glass. After one round, a harder search put some charge over 0.1 eV lower in r²SCAN in 18 of 70 random defects, by 0.55 eV on average (19% of those formation energies) and up to 1.3. After two, a third round did so in 8 of 50 others, by 0.47 eV on average (23% of those formation energies) and up to 1.0. A state with fewer than two unpaired electrons had our DFT code's light search for lower electronic states, and its standard one lowered none of 180 such states. In 139 defects, VASP's r²SCAN levels on the same structures differed by 0.02 eV on average (0.8% of the first layer's HSE06 gap).", "notes": ["In HSE06 these atoms have left their sites in the clean stack, by up to 2.0 Å: in charge +1, Zn48. The energies and levels of such a charge include that rearrangement.", "In HSE06's charge +1 the added atom has pushed one of the stack's own over 2 Å away. The place given is the added atom's, and the trap may lie several Å from it.", "None of the other charges that were tried gave HSE06 a deep level in that range. This cell can't show a shallow level.", "In HSE06 the valence band of amorphous Al₂O₃ reaches into the gap of amorphous InGa₃Zn₂O₈, to 0.38 eV, so a level or a Fermi level under that lies in that band."], "conventions": "Edges, levels and orbitals count from each functional's own valence edge of amorphous InGa₃Zn₂O₈, where that layer comes nearest to the defect. A formation energy has the Fermi level there, and exchanges atoms with bcc Na. A solid element has its r²SCAN structure, a dense k-mesh, and no spin unless it's Cr, Mn, Fe, Co or Ni. A hybrid's energy for a metal is a doubtful zero, as the program often warned there of an unstable state, and its search lowered Co and Ni by 0.1 to 0.3 eV an atom. Atoms keep their numbers in the clean stack. The near atoms' places count from the defect's centre, with z across the layers. Each is at its periodic image nearest that, so a bond may cross the cell's edge. An IAO charge is an atom's charge in our DFT code's intrinsic atomic orbitals.", "band_edges_eV": {"HSE06": {"amorphous InGa₃Zn₂O₈": {"valence": 0.0, "conduction": 2.86}, "amorphous Al₂O₃": {"valence": 0.38, "conduction": 5.82}}, "HISS": {"amorphous InGa₃Zn₂O₈": {"valence": 0.0, "conduction": 3.81}, "amorphous Al₂O₃": {"valence": 0.34, "conduction": 6.85}}, "TASK": {"amorphous InGa₃Zn₂O₈": {"valence": 0.0, "conduction": 2.71}, "amorphous Al₂O₃": {"valence": 0.28, "conduction": 6.39}}, "r²SCAN": {"amorphous InGa₃Zn₂O₈": {"valence": 0.0, "conduction": 1.71}, "amorphous Al₂O₃": {"valence": 0.35, "conduction": 4.72}}}, "lowest held charges as the Fermi level rises through the gap of amorphous InGa₃Zn₂O₈": {"HSE06": ["+1"], "HISS": ["+1"], "TASK": ["+1"], "r²SCAN": ["+1"]}, "charge_states": [{"charge": "+1", "formation_energy_eV": {"HSE06": -4.08, "HISS": -4.83, "r²SCAN": -3.35}, "in_HSE06": {"net_spin_moment_mu_B": 0, "atoms": [{"atom": "Na271", "bonds_angstrom": {"O76": 2.247, "O135": 2.274, "O93": 2.405, "O67": 2.479, "O121": 2.739, "Zn45": 3.044}, "iao_charge": 0.82}, {"atom": "Ga32", "bonds_angstrom": {"O257": 1.86, "O256": 1.869, "O209": 1.876, "O80": 1.881}, "bond_angles_degrees": [80.1, 97.8, 99.7, 119.5, 121.1, 136.8], "iao_charge": 1.14, "iao_charge_in_the_clean_stack": 1.13}, {"atom": "O135", "bonds_angstrom": {"Al181": 1.776, "Ga5": 2.019, "Ga34": 2.142, "Na271": 2.274}, "bond_angles_degrees": [85.3, 90.3, 91.1, 91.3, 131.7, 136.9], "iao_charge": -0.88, "iao_charge_in_the_clean_stack": -0.84}, {"atom": "Zn46", "bonds_angstrom": {"O65": 1.938, "O114": 1.979, "O92": 2.034, "O136": 2.254}, "bond_angles_degrees": [75.3, 84.5, 109.7, 116.1, 118.7, 133.2], "iao_charge": 1.55, "iao_charge_in_the_clean_stack": 1.54}, {"atom": "O77", "bonds_angstrom": {"Ga15": 1.84, "Ga28": 1.928, "In22": 2.162}, "bond_angles_degrees": [111.4, 117.0, 119.9], "iao_charge": -0.82, "iao_charge_in_the_clean_stack": -0.87}, {"atom": "Zn48", "bonds_angstrom": {"O247": 1.844, "O67": 1.883, "O265": 1.937}, "bond_angles_degrees": [110.8, 117.6, 123.9], "iao_charge": 1.51, "iao_charge_in_the_clean_stack": 1.52}, {"atom": "O76", "bonds_angstrom": {"Ga20": 1.856, "Ga28": 1.971, "In26": 2.207, "Na271": 2.247}, "bond_angles_degrees": [83.4, 93.9, 105.5, 106.6, 119.5, 139.4], "iao_charge": -0.84, "iao_charge_in_the_clean_stack": -0.86}, {"atom": "O93", "bonds_angstrom": {"Ga9": 1.874, "Al170": 1.954, "In26": 2.126, "Na271": 2.405}, "bond_angles_degrees": [81.4, 93.1, 95.4, 96.9, 152.2, 163.4], "iao_charge": -0.89, "iao_charge_in_the_clean_stack": -0.98}], "new_bonds_angstrom": {"In33–O75": 2.32, "Ga34–O135": 2.14, "Zn45–Na271": 3.04, "Zn46–O136": 2.25, "Zn48–O265": 1.94, "O67–Na271": 2.48, "O76–Na271": 2.25, "O93–Al170": 1.95, "O93–Na271": 2.4, "O97–Al187": 1.91, "O121–Na271": 2.74, "O135–Na271": 2.27, "Al170–O222": 2.04}, "broken_bonds_angstrom": {"Ga32–O135": 2.79, "Zn46–O77": 2.58, "Zn48–O76": 2.99, "Zn48–O93": 5.1, "Zn54–O265": 2.43, "Al165–O222": 2.68, "Al187–O249": 2.32}, "largest_move_of_a_host_atom_angstrom": {"within 5 Å": 2.01, "beyond": 0.49}, "included_correction_for_periodic_images_eV": 0.04, "near_atoms_angstrom": {"Na271": [0.0, 0.0, 0.0], "O76": [1.72, 1.24, 0.75], "O135": [-2.13, 0.55, -0.58], "O93": [1.45, -1.38, -1.33], "O67": [-0.86, 1.48, 1.79], "O121": [-2.1, -1.2, 1.28], "Al181": [-1.52, 1.61, -1.86], "O194": [-0.44, 0.57, -2.84], "In26": [2.94, -0.28, -0.29], "Ga34": [-2.48, 0.68, 1.53], "Zn45": [-0.21, -2.38, 1.88], "Ga5": [-2.67, -1.4, -0.59], "Ga28": [1.43, 2.68, -0.57], "O114": [-0.35, 2.81, -1.26], "Ga9": [0.18, -2.76, -1.45], "O214": [2.17, 1.35, -1.83], "O89": [-1.45, -1.96, -2.05], "Zn48": [0.08, 0.6, 3.16], "O247": [0.28, -1.23, 3.26], "Ga20": [2.59, 1.62, 2.34], "O77": [0.82, 3.98, 0.71], "In22": [-0.89, 3.55, 1.96], "Al170": [2.65, -2.04, -2.73], "O256": [-4.18, 1.26, 1.11], "O265": [1.61, 1.5, 3.93], "O80": [4.32, 1.33, -0.27], "O257": [-4.48, -1.05, -0.44], "Zn46": [-0.97, 4.68, -1.02], "Ga32": [-4.91, 0.75, -0.53], "O92": [-0.57, -4.58, -1.99], "O65": [-1.91, 4.84, 0.67], "Ga15": [2.11, 4.92, 1.63], "O209": [-5.23, 1.55, -2.19], "O136": [-2.93, 5.29, -1.93]}}, "change of HSE06's formation energy in a cell of twice the area, eV": 0.05, "higher_forms_without_the_electronic_search": {"r²SCAN": [{"eV_higher": 0.38, "net_spin_moment_mu_B": 0, "new_bonds_angstrom": {"In33–O75": 2.42, "Ga34–O135": 2.25, "Zn45–O93": 2.05, "Zn46–O128": 2.04, "Zn48–O265": 1.96, "O67–Na271": 2.23, "O76–Na271": 2.23, "O93–Na271": 2.13, "O114–Na271": 2.62, "O121–Na271": 2.73, "O135–Na271": 2.25}, "broken_bonds_angstrom": {"Ga32–O135": 2.59, "Zn46–O114": 2.72, "Zn48–O76": 2.82, "Zn48–O93": 3.83}}]}}], "charges_tried_and_not_held": {"HSE06": {"0": "an electron lay in the stack's own empty states, wholly or in part"}, "r²SCAN": {"0": "an electron lay in the stack's own empty states, wholly or in part"}}, "agreement_of_the_functionals": {"formation_energies_of_one_sign": "1 of 1"}, "run_times": ["r²SCAN relaxation in our DFT code, 12 runs (270 to 271 atoms): 85 to 521 s each on 16 vCPUs (AMD EPYC, Intel Xeon).", "search of the defect's forms with the learned potential PET-MAD, 2 runs (271 atoms): 705 to 830 s each on 16 vCPUs (AMD EPYC).", "r²SCAN single point with a search for lower states in our DFT code, 2 runs (270 to 271 atoms): 137 to 202 s each on 16 vCPUs (AMD EPYC, Intel Xeon).", "r²SCAN rough single points on the proposed forms in our DFT code, 5 runs (271 atoms): 129 to 274 s each on 16 vCPUs (AMD EPYC, AMD EPYC 9755, Intel Xeon).", "relaxations with a learned potential, and not DFT, 2 runs (271 atoms): 8 to 18 s each on one shared H100.", "HSE06 relaxation in our DFT code, 2 runs (270 to 540 atoms): 25 to 29 s each on one H200.", "HSE06 single point with a search for lower states in our DFT code, 2 runs (270 to 271 atoms): 588 to 748 s each on 32 vCPUs (AMD EPYC).", "HSE06 relaxation in our DFT code (271 atoms): 460 s on 16 vCPUs (AMD EPYC).", "HSE06 relaxation in our DFT code (271 atoms): 605 s on 32 vCPUs (AMD EPYC).", "HISS single point with a search for lower states in our DFT code (271 atoms): 52 s on one H100.", "HISS single point with a search for lower states in our DFT code (270 atoms): 559 s on 32 vCPUs (AMD EPYC).", "TASK single point with a search for lower states in our DFT code (271 atoms): 13 s on one H100.", "TASK single point with a search for lower states in our DFT code (270 atoms): 145 s on 16 vCPUs (AMD EPYC).", "r²SCAN relaxation in our DFT code (270 atoms): 13 s on one H100.", "HSE06 relaxation in our DFT code (541 atoms): 48 s on one H100."]}